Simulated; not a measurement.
{"formula": "Ga4AlSb5", "space_group": "R3m", "property": "spin–orbit splittings at the band edges", "method": {"name": "r²SCAN with spin–orbit coupling", "program": "dft", "known_error": "In our tests on 11 semiconductors with no atom heavier than tellurium, r²SCAN's split-off energies were typically 5% under the measured ones (in Carrier and Wei, arXiv:cond-mat/0403409), while its gaps are usually too narrow, and its spin splittings have had only one test against measurement (Sakano et al., arXiv:1205.3005)."}, "notes": ["The bands, and so the gap, were made self-consistent with spin–orbit coupling, with no atom moved.", "The remaining notes are on the crystal's structure and ground state.", "Without spin–orbit coupling, a narrow gap in r²SCAN+rVV10 of a compound of Sb, Te, Hg or Tl can be too wide as well as too narrow.", "With spin–orbit coupling a gap in r²SCAN+rVV10 is usually too narrow, so it needn't be nearer the real one than the gap without."], "caution": "Some of these results are doubtful; see the notes after them.", "values": {"r²SCAN_gap_without_the_coupling_eV": 0.62, "r²SCAN_gap_with_the_coupling_eV": 0.41, "valence_top_at": "Γ", "conduction_bottom_at": "Γ", "valence_spin_splitting_meV": 0, "valence_spin_splitting_coefficient_α_eV_Å": "under 0.05", "conduction_spin_splitting_meV": 2, "conduction_spin_splitting_coefficient_α_eV_Å": 0.51}, "measured": ["Measured on Al0.2Ga0.8Sb (alloy, F-43m): band gap 0.94 eV (300 K, cast ingot, p-type 8.6e17 to 2.8e18 cm-3, optical)."], "structure": {"cell": {"a": 4.324, "c": 52.97}, "sites": [["Ga", "3a", 0, 0, 0], ["Ga", "3a", 0, 0, 0.2004], ["Ga", "3a", 0, 0, 0.3998], ["Ga", "3a", 0, 0, 0.6002], ["Al", "3a", 0, 0, 0.8], ["Sb", "3a", 0, 0, 0.0499], ["Sb", "3a", 0, 0, 0.2503], ["Sb", "3a", 0, 0, 0.4498], ["Sb", "3a", 0, 0, 0.6501], ["Sb", "3a", 0, 0, 0.8504]], "relaxed_in": "r²SCAN+rVV10", "starting_structure": "a guess, made by putting other elements into another crystal's structure, and relaxing or resizing it with learned potentials"}, "ground_state": {"method": "r²SCAN+rVV10", "program": "dft", "energy_above_hull_meV_per_atom": 1, "magnetic_order": "none"}, "notes_on_the_results": {"notes": ["r²SCAN's gap with the coupling, 0.41 eV, is well under HSE06's with spin–orbit coupling, 0.74, which can make the spin splittings many times too large.", "Without the coupling, the valence edge at Γ has three levels within 13 meV. With it, the second pair of levels there lies 12 meV lower than the first, and the third 507 meV lower. The closest fit to one threefold level has a split-off energy of 501 meV. That doesn't count as a value, since without the coupling another level lies 482 meV lower, and the coupling here may be strong enough to mingle the two.", "Without the coupling, the conduction edge isn't a threefold level that lies clear of the other bands, so it gets no split-off energy.", "Spins at the valence edge: the band's two branches lie within 1 meV of each other. Near Γ they have no splitting that is linear in k, or one with a coefficient under 0.05 eV Å.", "Spins at the conduction edge: the band's two branches lie 2.2 meV apart. Near Γ they part by 2αk, with a linear coefficient α of 0.51 eV Å across [0 0 1] and next to nothing along it. The spins circle round the point at right angles to k, in Rashba's pattern. Their component along any one axis makes up at most 50% of their squared length, with each direction of k weighted by its splitting squared."]}, "run_times": {"this_property": ["r²SCAN single point, 2 runs (10 atoms): 5 s (49 k-points) and 12 s (169 k-points) on 4 vCPUs (AMD EPYC).", "r²SCAN single point with band energies, 2 runs (10 atoms, 100 k-points): 14 s (bands at 7 k-points) and 34 s (bands at 55 k-points) on 4 vCPUs (AMD EPYC).", "r²SCAN+SOC single point with band energies (10 atoms, 64 k-points, with a search for the band edges): 1.9 min on 16 vCPUs (AMD EPYC).", "Together these used 34 vCPU-minutes."]}}